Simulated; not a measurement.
{"formula": "La6AsP3S2", "space_group": "C2/m", "property": "electric field gradients and quadrupole couplings", "method": {"name": "r²SCAN+rVV10", "program": "dft", "known_error": "In our tests on 74 crystals, 83 quadrupole couplings of various elements lay typically 10% from the measured ones, and within 25% four times in five, though small ones can be far off."}, "notes": ["The gradients are for atoms at rest. Vzz is the tensor's principal value of largest size. A coupling is the size of eQVzz/h, for the isotope's tabulated quadrupole moment Q (Stone, IAEA, INDC(NDS)-0833, 2021). A site's number counts its element's sites in the structure's order."], "caution": "Some of these results are doubtful; see the notes after them.", "values": {"sites": {"La1": {"Vzz_1e21_V_per_m2": 0.65, "asymmetry": 0.19, "isotope": "139La", "quadrupole_coupling_size_MHz": 3.26, "highest_NQR_line_MHz": 0.696}, "La2": {"Vzz_1e21_V_per_m2": -5.8, "asymmetry": 0.02, "isotope": "139La", "quadrupole_coupling_size_MHz": 28.9, "highest_NQR_line_MHz": 6.19}, "La3": {"Vzz_1e21_V_per_m2": 5.95, "asymmetry": 0.0, "isotope": "139La", "quadrupole_coupling_size_MHz": 29.6, "highest_NQR_line_MHz": 6.35}, "As": {"Vzz_1e21_V_per_m2": 1.22, "asymmetry": 0.33, "Vzz_axis": "at 30° to its shortest bond (to La)", "isotope": "75As", "quadrupole_coupling_size_MHz": 9.19, "highest_NQR_line_MHz": 4.68}, "P1": {"Vzz_1e21_V_per_m2": -0.37, "asymmetry": 0.79}, "P2": {"Vzz_1e21_V_per_m2": 0.29, "asymmetry": 0.61}, "S": {"Vzz_1e21_V_per_m2": 0.4, "asymmetry": 0.6, "isotope": "33S", "quadrupole_coupling_size_MHz": 0.679, "highest_NQR_line_MHz": 0.359}}}, "structure": {"cell": {"a": 18.535, "b": 4.248, "c": 8.509, "beta": 103.42}, "sites": [["La", "4i", 0.1649, 0, 0.5865], ["La", "4i", 0.1681, 0, 0.0799], ["La", "4i", 0.4994, 0, 0.2536], ["As", "2a", 0, 0, 0], ["P", "2c", 0, 0, 0.5], ["P", "4i", 0.3329, 0, 0.1686], ["S", "4i", 0.3318, 0, 0.6644]], "relaxed_in": "r²SCAN+rVV10", "starting_structure": "a calculated one from the Alexandria database"}, "ground_state": {"method": "r²SCAN+rVV10", "program": "dft", "energy_above_hull_meV_per_atom": 6, "magnetic_order": "none"}, "notes_on_the_results": {"notes": ["At As, a coarser mesh of k-points changes the gradient by 6%.", "By Löwdin's projections, As's p orbital along the axis of Vzz holds 1.32 electrons, and the two across it 1.32 each on average. These counts move charge from anions to cations, so they compare only between sites with like neighbours, and to about 0.03 electron. In our tests an imbalance of under 0.2 electron followed the gradient poorly.", "At La1, La2, La3, P1, P2 and S, a coarser mesh of k-points may change the gradient by up to a quarter, or by 0.04 × 10²¹ V/m² where it is small."]}, "run_times": {"this_property": ["r²SCAN+rVV10 single point with electric field gradients, 2 runs (12 atoms): 18 s (288 k-points) and 25 s (600 k-points) on 16 vCPUs (AMD EPYC).", "r²SCAN+rVV10 single point (12 atoms, 288 k-points): 27 s on 16 vCPUs (AMD EPYC).", "Together these used 19 vCPU-minutes."]}}